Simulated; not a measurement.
{"property": "core-level binding energies and their shifts (XPS)", "surface": "W(110), with half a layer of O in threefold hollows (2×1)", "species": "EtSH (ethanethiol), after a reaction on the surface. It is split into C2H5S (bonded to the surface's W) and H (bonded to the surface's W). Within the adsorbate 1 S–H bond opened.", "structure_from": "r²SCAN+rVV10 in our DFT code relaxed it, after a search with a learned potential. That search was for the whole adsorbate and met this product on the way, so other products may lie lower, and the barrier to it wasn't calculated. In that functional it lies at -2.60 eV from the clean slab and the free adsorbate.", "series": ["Core levels of the products of the adsorption of H2S and the thiols, RSH, on W(110), with half a layer of O in threefold hollows (2×1), changing the group R", "Core levels of the products of the adsorption of ethyl compounds, EtX, on W(110), with half a layer of O in threefold hollows (2×1), changing the head group X", "Core levels of the products of the adsorption of EtSH on metals with adsorbed O, changing the metal, with its usual cover of O"], "slab": "The slab was cut from the bulk crystal, with 4 atomic layers. The lowest 2 are held at the bulk's places. Here its cell has 64 W, 8 O, 2 C, S and 6 H in all, on 1.13 nm², which makes 0.88 of the added species per nm².", "definition": "A binding energy is the energy that takes one electron out of that atom's core shell, with the other electrons relaxed and the nuclei held, as in the main line of an X-ray photoelectron spectrum (XPS). It counts from the Fermi level. For a shift from a gas, the clean face's work function is added. A shift is this line less the other, so that a positive one is a higher binding energy. Its initial-state part is the change in the depth of the shell's Kohn–Sham level without a hole, and its final-state part is the rest, which is negative where the hole is better screened. Satellites, multiplets and vibrations are left out.", "method": "Plane-wave PAW DFT in VASP 6.6.1, in r²SCAN, RPBE and PBEsol, all on that one structure, with a cutoff of 450 eV, real-space projectors, Gaussian smearing of 0.15 eV, a Γ-centred 3×3 mesh, and the Coulomb kernel cut off across the vacuum. The PAW files are W_sv_GW, O, C, S_GW and H. Each energy is the difference of two self-consistent total energies, with and without the hole (ΔSCF). The hole is spherical and has no spin, and the rest of the core is frozen. The runs have no spin. The electron goes to the Fermi level. Our own classical correction, for a charge and its mirror image with the calculated dipole, takes out the repulsion of the hole's periodic images. Charges are Bader's, from critic2, and count the hole's own. They're only a rough guide to a shift, since a hole makes its atom's basin swell, and the border between two atoms of one element moves easily. So a species' gain of Bader electrons overstates what the hole draws from the slab, most of all where its atom is bonded to the surface. A bond here is a distance within about 0.4 Å of the sum of two covalent radii.", "scale": "The calculation gives only differences, so each functional is made to match one measured line of each element, which no shift depends on: S 2p3/2 at 170.2 eV in H2S gas (as given by Jolly, 1980); C 1s at 290.84 eV in CH4 gas (as given by Wang and Chong, 2025); W 4f7/2 at 31.4 eV from the Fermi level in tungsten (as given by the X-Ray Data Booklet).", "known_errors": "Our lab check was on faces of metals, clean and with atoms or small molecules. r²SCAN missed 19 measured shifts of the substrate's own top atoms by 0.07 eV on average, or 20% of their mean size (RPBE by 0.06 eV and PBEsol by 0.06 eV), and by 0.1 at most, and had the right sign in 15 of the 15 of 0.2 eV or more. It missed 34 binding energies by 0.20 eV on average, or 0.05% (RPBE by 0.26 eV and PBEsol by 0.27 eV), and by 0.7 at most. In a change of those from one species or surface to another it missed by 0.29 eV, or 23% of the changes' mean size. That met our own marks. It had no case like this one, with such a species on this sort of substrate, so these values' errors may be larger. On the molecules by which we chose the PAW files, r²SCAN's shifts differed on average from those of all-electron PySCF, whose whole core relaxes, by 0.29 eV for S (6%; 6 molecules; 0.05 eV in the final-state part alone), 0.05 eV for C (1%; 10 molecules; 0.03 eV in the final-state part alone) and 0.07 eV for W (1%; 4 molecules; 0.03 eV in the final-state part alone). In tests on Al, Cu or Ru, a line moved by 0.02 eV on average and 0.07 at most with the holes twice as far apart, at the same coverage (6 holes, in PBEsol); by 0.01 eV on average and 0.02 at most with a finer k-mesh (6 holes, in PBEsol); by 0.04 eV on average and 0.14 at most with a cutoff of 600 eV and exact projectors (6 holes, in r²SCAN). At the top of a tall species the holes' distance moved one by 0.11 eV. No thicker slab of a metal was tested. No shift of a surface species from a free molecule was checked against measurements, and such a one also has the error of the face's vacuum level. The lines are for this coverage, and include the field of the species in the other cells. In three PBEsol tests outside metals, a quarter of the coverage moved a line by 0.14 to 0.37 eV, or 14 to 27% of the species' change to the vacuum level. A line also depends on its structure: bonds 0.02 Å shorter moved one molecule's Hf 4f by 0.22 eV.", "substrate": {"about": "Its own lines are of a hole in a supercell of 64 atoms of the bulk crystal, at the slab's calculated lattice. The scales' crystals have lattices of their own, so even a pure metal's line can differ a little from the one that sets its scale.", "binding_energy_eV": {"W 4f7/2": {"r²SCAN": 31.39, "RPBE": 31.39, "PBEsol": 31.39}}, "clean_face's_work_function_eV": {"r²SCAN": 5.08, "RPBE": 4.87, "PBEsol": 5.15}, "work_function_with_the_species_in_r²SCAN_eV": 4.34}, "lines": [{"line": "S 2p3/2", "atom": "S1", "which_is": "S in C2H5S, bonded to C, and to 3 W of the surface", "atoms_like_it_with_itself": 1, "bond_lengths_ang": {"C": [1.86], "surface W": [2.4, 2.5, 2.51]}, "height_over_the_clean_face's_outermost_heavy_atom_ang": 0.7, "binding_energy_eV": {"r²SCAN": 162.48, "RPBE": 162.56, "PBEsol": 162.62}, "shifts": [{"from": "free EtSH's S bonded to H and C", "eV": {"r²SCAN": -1.61, "RPBE": -1.73, "PBEsol": -1.45}, "initial-state_part_in_r²SCAN_eV": 1.98, "final-state_part_in_r²SCAN_eV": -3.59}], "in_r²SCAN": {"bader_charge_without_and_with_the_hole_e": [-0.54, -0.44], "species'_gain_of_bader_electrons_with_the_hole": 0.76, "correction_for_the_hole's_images_already_included_eV": -0.01}}, {"line": "C 1s", "atom": "C2", "which_is": "C in C2H5S, bonded to 2 H, C and S", "atoms_like_it_with_itself": 1, "bond_lengths_ang": {"H": [1.09, 1.09], "C": [1.51], "S": [1.86]}, "height_over_the_clean_face's_outermost_heavy_atom_ang": 2.4, "binding_energy_eV": {"r²SCAN": 284.71, "RPBE": 284.71, "PBEsol": 284.75}, "shifts": [{"from": "free EtSH's C bonded to 2 H, C and S", "eV": {"r²SCAN": -1.74, "RPBE": -1.88, "PBEsol": -1.68}, "initial-state_part_in_r²SCAN_eV": 1.25, "final-state_part_in_r²SCAN_eV": -2.99}], "in_r²SCAN": {"bader_charge_without_and_with_the_hole_e": [-0.07, -1.05], "species'_gain_of_bader_electrons_with_the_hole": 0.69, "correction_for_the_hole's_images_already_included_eV": -0.06}}, {"line": "C 1s", "atom": "C3", "which_is": "C in C2H5S, bonded to 3 H and C", "atoms_like_it_with_itself": 1, "bond_lengths_ang": {"H": [1.09, 1.09, 1.09], "C": [1.51]}, "height_over_the_clean_face's_outermost_heavy_atom_ang": 2.6, "binding_energy_eV": {"r²SCAN": 284.87, "RPBE": 284.92, "PBEsol": 284.84}, "shifts": [{"from": "free EtSH's C bonded to 3 H and C", "eV": {"r²SCAN": -0.95, "RPBE": -1.06, "PBEsol": -0.94}, "initial-state_part_in_r²SCAN_eV": 0.98, "final-state_part_in_r²SCAN_eV": -1.93}], "in_r²SCAN": {"bader_charge_without_and_with_the_hole_e": [0.0, -1.12], "species'_gain_of_bader_electrons_with_the_hole": 0.43, "correction_for_the_hole's_images_already_included_eV": -0.15}}, {"line": "W 4f7/2", "atom": "W4", "which_is": "surface W bonded to H, O and 10 W, and to S of the species", "atoms_like_it_with_itself": 1, "bond_lengths_ang": {"H": [1.84], "O": [2.13], "W": "2.68 to 3.27", "species S": [2.5]}, "height_over_the_clean_face's_outermost_heavy_atom_ang": -1.1, "binding_energy_eV": {"r²SCAN": 31.69, "RPBE": 31.67, "PBEsol": 31.66}, "shifts": [{"from": "the substrate's own line", "eV": {"r²SCAN": 0.3, "RPBE": 0.28, "PBEsol": 0.26}, "initial-state_part_in_r²SCAN_eV": 0.4, "final-state_part_in_r²SCAN_eV": -0.1}], "in_r²SCAN": {"bader_charge_without_and_with_the_hole_e": [0.69, 0.12], "correction_for_the_hole's_images_already_included_eV": 0.0}}, {"line": "W 4f7/2", "atom": "W5", "which_is": "surface W bonded to H, O and 10 W", "atoms_like_it_with_itself": 1, "bond_lengths_ang": {"H": [1.95], "O": [2.07], "W": "2.63 to 3.22"}, "height_over_the_clean_face's_outermost_heavy_atom_ang": -1.2, "binding_energy_eV": {"r²SCAN": 31.57, "RPBE": 31.53, "PBEsol": 31.52}, "shifts": [{"from": "the substrate's own line", "eV": {"r²SCAN": 0.18, "RPBE": 0.14, "PBEsol": 0.13}, "initial-state_part_in_r²SCAN_eV": 0.31, "final-state_part_in_r²SCAN_eV": -0.13}], "in_r²SCAN": {"bader_charge_without_and_with_the_hole_e": [0.5, -0.07], "correction_for_the_hole's_images_already_included_eV": 0.0}}, {"line": "W 4f7/2", "atom": "W6", "which_is": "surface W bonded to O and 10 W, and to S of the species", "atoms_like_it_with_itself": 1, "bond_lengths_ang": {"O": [2.1], "W": "2.69 to 3.20", "species S": [2.4]}, "height_over_the_clean_face's_outermost_heavy_atom_ang": -1.1, "binding_energy_eV": {"r²SCAN": 31.59, "RPBE": 31.55, "PBEsol": 31.55}, "shifts": [{"from": "the substrate's own line", "eV": {"r²SCAN": 0.2, "RPBE": 0.16, "PBEsol": 0.16}, "initial-state_part_in_r²SCAN_eV": 0.32, "final-state_part_in_r²SCAN_eV": -0.12}], "in_r²SCAN": {"bader_charge_without_and_with_the_hole_e": [0.57, 0.01], "correction_for_the_hole's_images_already_included_eV": 0.0}}, {"line": "W 4f7/2", "atom": "W7", "which_is": "surface W bonded to 2 O and 10 W, and to S of the species", "atoms_like_it_with_itself": 1, "bond_lengths_ang": {"O": [2.06, 2.1], "W": "2.69 to 3.19", "species S": [2.51]}, "height_over_the_clean_face's_outermost_heavy_atom_ang": -1.1, "binding_energy_eV": {"r²SCAN": 31.88, "RPBE": 31.84, "PBEsol": 31.83}, "shifts": [{"from": "the substrate's own line", "eV": {"r²SCAN": 0.49, "RPBE": 0.45, "PBEsol": 0.44}, "initial-state_part_in_r²SCAN_eV": 0.58, "final-state_part_in_r²SCAN_eV": -0.09}], "in_r²SCAN": {"bader_charge_without_and_with_the_hole_e": [0.77, 0.22], "correction_for_the_hole's_images_already_included_eV": 0.0}}], "agreement_of_the_functionals": {"shifts_whose_sign_they_agree_on": 7, "shifts_whose_sign_they_disagree_on": 0, "their_mean_span": "0.11 eV, or 14% of the shifts' mean size"}, "clean_face's_top_atoms'_binding_energies_in_r²SCAN_eV": ["W bonded to 2 O and 10 W, 1.1 Å deep: 31.77", "W bonded to O and 10 W, 1.2 Å deep: 31.50", "W bonded to 14 W, 3.4 Å deep: 31.40"], "structure": {"about": "In Å, with z along the outward normal. The atoms with lines are numbered, and the rest of the species and the slab's nearest atoms follow.", "cell_ang": [[10.951, 0.0, 0.0], [-3.65, 10.325, 0.0], [0.0, 0.0, 22.0]], "atoms": ["S1 0.00 0.00 0.00", "C2 0.80 -0.26 1.65", "C3 1.10 -1.72 1.91", "W4 0.27 1.71 -1.79", "W5 -0.62 4.28 -1.89", "W6 1.25 -0.91 -1.83", "W7 -1.43 -0.98 -1.80", "H 1.48 -1.84 2.92", "H 0.20 -2.34 1.81", "H 1.86 -2.09 1.21", "H 0.09 0.16 2.36", "H 1.70 0.36 1.61", "H -0.71 2.77 -0.65", "O -2.91 -0.05 -0.71", "O 0.85 5.12 -0.71", "O 2.78 -0.06 -0.68", "O -1.94 -2.69 -0.69", "O 1.87 2.57 -0.66", "W -3.25 4.18 -1.86", "O 3.57 -2.65 -0.70", "W -2.40 1.59 -1.89", "W 0.39 5.50 -4.07", "W 2.13 -3.46 -1.89", "W -1.43 2.92 -4.10", "W 2.20 0.35 -4.05", "W -0.51 -3.57 -1.85", "W 0.38 -2.25 -4.09", "W -2.35 -2.26 -4.08", "W -0.52 0.33 -4.08", "W 1.31 2.92 -4.07", "W 4.08 -1.00 -1.87", "W -4.26 -0.88 -1.93", "W 2.24 4.17 -1.87", "W 3.15 1.59 -1.87", "W -2.36 5.50 -4.11", "W -3.35 -3.45 -1.92"]}, "run_times": ["the ground state of a slab in VASP, in PBEsol and then RPBE and then r²SCAN (81 atoms): 3,772 s on 16 vCPUs (Intel Xeon).", "a core hole of a slab in VASP, in PBEsol and then RPBE and then r²SCAN, 7 runs (81 atoms): 5,590 to 9,405 s each on 16 vCPUs (AMD EPYC)."]}